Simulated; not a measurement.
{"formula": "BaBiSb", "space_group": "P2_1/m", "property": "Mössbauer parameters", "of": {"nucleus": "121Sb"}, "method": {"name": "r²SCAN+rVV10", "program": "dft", "known_error": "In our tests its isomer shifts missed 16 measured ones by 0.5 mm/s on average, and its quadrupole couplings missed 83 measured ones of various elements, three of them Sb's, by 10% in the median."}, "notes": ["The parameters are for atoms at rest. Velocities are for the γ ray of 37.13 keV. The coupling is eQVzz, for the ground level's tabulated quadrupole moment Q of −543 mb (Stone, IAEA, INDC(NDS)-0833, 2021).", "The isomer shift is against InSb, from the density at the nucleus by a straight line that is fitted to the measured shifts of 16 sites. In our tests that line put InSb itself at +0.47 mm/s, and not at zero. How well it ranks similar crystals hasn't been tested.", "Spin–orbit coupling is left out, which can move the gradients at and beside Bi and Sb. In our tests it moved some heavy elements' by next to nothing, and Bi's in Bi₂Se₃ by over half."], "caution": "The crystal's structure or ground state is in some doubt; see the notes after the results.", "values": {"sites": {"Sb": {"isomer_shift_mm_per_s": -1.07, "quadrupole_coupling_mm_per_s": 19.41, "Vzz_1e21_V_per_m2": -44.3, "asymmetry": 0.21, "Vzz_axis": "along a"}}}, "structure": {"cell": {"a": 5.155, "b": 4.495, "c": 9.623, "beta": 102.55}, "sites": [["Ba", "2e", 0.0877, 0.25, 0.2063], ["Bi", "2e", 0.6897, 0.25, 0.4794], ["Sb", "2e", 0.4553, 0.25, 0.8991]], "relaxed_in": "r²SCAN+rVV10", "starting_structure": "a calculated one, made by putting other elements into a structure from the Materials Project or the Crystallography Open Database and relaxing it with the learned potential PET-OMat"}, "ground_state": {"method": "r²SCAN+rVV10", "program": "dft", "energy_above_hull_meV_per_atom": 0, "magnetic_order": "none"}, "notes_on_the_results": {"notes": ["By Löwdin's projections, Sb's valence shell holds 1.63 s and 3.43 p electrons, of which the p orbital along the axis of Vzz holds 1.44 electrons, and the two across it 0.99 each on average. These counts move charge from anions to cations, so they compare only between sites with like neighbours, and to about 0.03 electron. In our tests such counts followed large changes of a gradient, but not always those of about 10%. In a few test crystals an s electron was worth about −19 mm/s of shift, and a p electron +1.", "The remaining notes are on the crystal's structure and ground state.", "Learned potentials relaxed some other structures of this formula and put them higher, and DFT didn't calculate them, so one may still be lower."]}, "run_times": {"this_property": ["r²SCAN+rVV10 single point with electric field gradients, 2 runs (6 atoms): 17 s (900 k-points) and 28 s (1,764 k-points) on 16 vCPUs (AMD EPYC).", "r²SCAN+rVV10 single point (6 atoms, 432 k-points): 15 s on 16 vCPUs (AMD EPYC).", "Together these used 16 vCPU-minutes."]}}